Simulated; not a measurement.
{"film": "Rh", "face": "Rh(111)", "precursor": "Rh(MeCp)(chd)", "co_reactants": ["CH3OH"], "abbreviations": {"MeCpH": "1-methylcyclopentadiene, C6H8", "MeCp": "methylcyclopentadienyl, C6H7", "chd": "1,3-cyclohexadiene, C6H8", "C6H6": "benzene, C6H6"}, "about": "A calculated cycle of thermal atomic layer deposition (ALD), in growth on one face of the film itself, so it says nothing of nucleation on another material. Its values are calculated, and use a measurement only where they say so. The precursor and the process may never have been tried, and volatility wasn't calculated. * marks an adsorbed species, (g) a gas and (s) a solid. Formulas show which atoms are joined, and no multiple bonds.", "caveat": "In rev-vdW-DF2's tests of this slab with Cl, CO and an adatom, a finer k-mesh than the energies' moved an energy of adsorption by up to 0.01 eV (0.6%), a wider cell (where the site was the same) by 0.04 eV (2.1%), and more held layers by 0.06 eV (3.0%), where the percentages are of those energies' mean size. The clean slab has no moment in rev-vdW-DF2, but r²SCAN+rVV10 has a magnetic state that is 3 meV an atom lower, which isn't used.", "series": ["Thermal ALD on Rh(111) with CH3OH, in which the metal's precursor changes", "Thermal ALD on Rh(111) from Rh(MeCp)(chd), in which the co-reactant changes", "Thermal ALD from Rh(MeCp)(chd) and CH3OH, in which the film or its face changes"], "conditions": "Rh(MeCp)(chd) at 10 Pa for 2 s, then CH3OH at 100 Pa for 10 s, each followed by 5 s in vacuum.", "method": {"slab": "The slab was cut from the crystal at rev-vdW-DF2's lattice (a = 3.811 Å), and is 6.6 Å thick, with its lowest 50% of atoms held.", "dft": "Plane-wave PAW DFT in our DFT code. Each adsorbed fragment and each step was calculated alone on a slab about 11 to 14 Å wide. Learned potentials proposed poses and paths, and rev-vdW-DF2 gave the structures and the adsorbates' harmonic vibrations. r²SCAN+rVV10, optB88-vdW and RPBE are single points on those. optB88-vdW is close kin to rev-vdW-DF2, so their agreement shows little. RPBE has no dispersion, and can leave a molecule unbound on those structures, which acts as a false barrier to its landing, so its kinetics means little for bulky precursors. r²SCAN+rVV10 would make this slab a magnet, so for states with a moment it ran without spin, and rev-vdW-DF2's change with spin was added. ", "network": "The steps were listed by rule: the loss of each ligand, the scissions of small fragments, chosen transfers of H and of ligands, and the ways to volatile products. A step outside that list may be faster. A metal complex or silane that any of our cycles doses is taken only in the pose in which it lands, even where a step makes it on the face. Some have a form that is lower by 0.2 to about 2 eV, so such a step can be far too slow. A larger ligand breaks down only by the one or two routes that a rough search with the learned potential PET-MAD found easiest, and takes H in one order. That choice matters: for one Ru precursor, adding other cycles' carbon fragments cut the growth 7 to 600 times, and the precursor's own deposition thousands of times.", "rates": "Harmonic transition-state theory, on the adsorbates' own modes less a saddle's lowest, with those under 50 cm⁻¹ raised to that, and ideal gases with their full entropy. There's no tunnelling, and equivalent paths count once. Diffusion and a molecule's landing in its adsorbed state are assumed to have no barrier. An atom joins or leaves a solid, with no barrier, as a bare adatom. On a flat face a lone one usually lies well above the solid, so the last ligand may leave more easily at a real step or island. A metal atom can also do so with one of the face's O, as at a kink, and in a further run with one halogen. Either can give etching, which may or may not be real. Where DFT's layers of a compound film's own elements, or of Al or Zn, gather into islands, atoms also pass straight between those and the solids, which can speed etching as well as growth, though a step's values are a lone adatom's. Other atoms first have to leave theirs.", "simulation": "Our own mean-field rate equations, with 15 sites a nm² and nothing fitted to measurements, ran from the clean face for up to 100 cycles. Residues can go on building up for thousands, so even a growth that isn't marked as still changing may later fall, or stop. By-products never return, one with a metal, Si or B but no C or H leaves no faster than its vapour pressure in that functional allows (where it isn't also a reactant, and the calculated solids and 100 Pa of O2 can make it up; RPBE's is often many powers of ten above the others', and can give false etching), and the face keeps its structure. In a cycle, residues stay on top and block the face, and a solid that their chemical potentials favour is only noted. The precursor was also run by itself, on the steps that all its cycles on this face share, and once more with its metal's carbides, nitrides, oxides and phosphides free to grow and one atomic layer of the film within reach. Any carbon of its own can also become graphite, with no barrier, in a third such run, and in no other. In those three its own O, and its N except on a nitride, are crowded as its other fragments are. No other solid has a surface of its own, so the model can miss the growth of an oxide that ends a real window. The cycles ended sooner only where they repeated exactly, or were very slow to integrate. Any others are marked as still changing if their deposit varied by over 5% plus 0.005 atoms a nm² in the last 30, unless they swing. A swing's mean can depend on the time steps. Bare foreign adatoms that are under 1e-20 a site name no solid, unless the face also holds islands of them, or bare carbon chains.", "crowding": "A fragment's binding weakens as in DFT's layers of it, or of one with the same two or more atoms other than H, and steeply beyond the densest, which a small cell can make too sharp for a large ligand. Any other, and NH3, is raised by the layer's spreading pressure times its van der Waals footprint, and if it's volatile by at most its binding. Any attraction in DFT's layers is left out, unless single atoms gather into islands. A gas with a calculated vapour pressure counts as volatile above 1e-4 Pa, a sharp switch that can itself start or stop the growth. Only this cycle's own layers lend their curves, so another cycle on this face may crowd the same fragment differently. A molecule that may lie on top of the layer takes almost no room, so one that evaporates slowly can pile up past a layer. A metal complex's saddle is raised as its reactants are, and any other by the mean of its two sides. There are no hydrogen bonds between unlike species, so NH3 and H2O are hindered too much. In 5678 of our rev-vdW-DF2 calculations of a fragment or a saddle in a layer of another, made after this rule was chosen, the mean rise was 0.52 eV, and 0.80 eV by this rule, whose mean error was 0.50 eV (77% of the rises' mean size). 40% of those layers were of O, CO, Cl or F, and 75% on pure metals. A full layer can jam, since a step's products need their whole size in it, which can give a false lack of growth. Growth can be very sensitive to those sizes: making one residue 7% smaller cut one cycle's a hundredfold, and giving fragments that differ only in H their own sizes, in place of one, moved some onsets by over 200 K, in several functionals alike. The model also assumes that H crowds only H, that bare metal atoms crowd only each other, that a co-reactant's own O, N, halogen, Si, B, Al or Zn species crowd only each other (but for O beside a halide or oxide precursor), and that all the rest crowd each other. In DFT's layers those groups do crowd each other. The assumption stands in for a real layer's defects and for reactions on top of it, so the groups' amounts can add up to more than a real face holds. One further run has a single group. Where a layer was calculated in two cells, and its lone fragment binds more strongly in the wider one than in the narrower, that gain is left out, as is any smaller repulsion."}, "checks_against_measurements": ["This model missed our pass mark against published processes (70% of each outcome right, and temperatures within 50 K, better than guessing their median and 75% in order). So did an earlier version, whose cases guided its changes. It ran at its own doses, on flat faces, and is fitted to no case, but wasn't built blind to any. Growth counted, self-limited or not, at any temperature that the paper tried, unless one foreign solid stayed favoured. The figures are rev-vdW-DF2's. Its new cases are too few for a pass. Of 6 processes that grew the metal, it grew it in 3, but all of those are just old cases with one more dose. In 6 that grew an oxide or a nitride, it grew no metal, but nothing else either. For 7 precursors, its temperatures of decomposition were a mean 219 K from the published ones (42% of the absolute temperature; +162 K with its sign), or 120 K (23%; +40 K) if their carbon can become graphite, against 85 K for guessing their median. Many of the published ones are only upper bounds, and one is disputed. On the old cases, which are no test of the changes, it grew the metal in 19 of the 24 that did (RPBE in 4, and rev-vdW-DF2 in 2 if every adsorbate crowds every other), and wrongly in 3 of the 11 that didn't. It was off by 78 K (16%; +58 K) in 18 lowest reported temperatures of growth, against 47 K for guessing, and by 267 K (50%; +255 K) in 8 of decomposition, or 126 K (24%; +37 K) with graphite, against 86 K. Temperatures outside 50 to 650 °C count as those ends, and without graphite 9 of the 15 precursors didn't decompose below 650 °C. Most of the processes that grew the metal burn the ligands of Ru, Rh or Ir, and none confirms the model's growth from a chloride, or of a silicide or an aluminide.", "Against the tabulated enthalpies of 26 whole reactions of 12 precursors (halides, carbonyls and RuO₄), for each molecule of precursor, the mean absolute error was 1.57 eV (47% of the mean size) in rev-vdW-DF2, 1.59 (47%) in r²SCAN+rVV10, 1.94 (57%) in optB88-vdW and 1.76 (52%) in RPBE. Every one was too far uphill in every method, so the methods' spread doesn't show this error. VASP repeated three of them in all but RPBE, and was a further 0.05 to 0.36 eV uphill (2% to 13% of the error). In rev-vdW-DF2, 93 differences between them of over 0.3 eV (5.1 on average) were 15% off, and 95% had the right sign. So rev-vdW-DF2 missed our pass mark (0.5 eV and 15%). For 3 that burn two precursors' ligands, the mean absolute error was 5.53 eV (8.9% of the mean size) in rev-vdW-DF2, 4.46 (7.1%) in r²SCAN+rVV10, 5.67 (9.1%) in optB88-vdW and 4.88 (7.8%) in RPBE. So rev-vdW-DF2 missed our pass mark (the same).", "Against 15 barriers of small molecules on Ru, Rh, Ir and NiAl, derived from measurements (three are those of functionals that match molecular beams, one of them RPBE), the mean absolute error was 0.41 eV (46% of the mean size) in rev-vdW-DF2, 0.50 (55%) in r²SCAN+rVV10, 0.35 (39%) in optB88-vdW and 0.16 (18%) in RPBE. On average rev-vdW-DF2 put the 7 from the gas 0.56 eV (77%) too low, the 5 splittings on the surface 0.29 eV (31%) too low and the 3 recombinations 0.28 eV (22%) too high. In rev-vdW-DF2, 29 differences between them of over 0.2 eV (0.87 on average) were 58% off, and 86% had the right sign. So rev-vdW-DF2 missed our pass mark (0.2 eV and 25%, with differences under 50% off and 85% right in sign). RPBE met it. Trends between faces are barely tested. No measured case had a halogen, a precursor or a large ligand, or was on Mo or a silicide.", "Against 9 binding energies of H, O and small molecules on Ru, Rh and Ir, derived from measurements, the mean absolute error was 0.33 eV (29% of the mean size) in rev-vdW-DF2, 0.49 (43%) in r²SCAN+rVV10, 0.33 (29%) in optB88-vdW and 0.29 (25%) in RPBE. In rev-vdW-DF2, all of them were too strong. RPBE's error is mostly that of NH₃ and two alkanes, which it binds too weakly or not at all. In rev-vdW-DF2, 7 differences between them of over 0.2 eV (0.61 on average) were 25% off, and 100% had the right sign. So rev-vdW-DF2 missed our pass mark (0.2 eV and 25%, with differences under 50% off and 85% right in sign). Trends between faces are barely tested. No measured case had a halogen, a precursor or a large ligand, or was on Mo or a compound."], "this_network": {"fragments": 82, "steps": {"with a saddle": 111, "with no saddle on their lowest proposed path": 1, "with an estimated top": 1}, "layers": 12}, "how_steps_are_given": "Each functional's list is the reaction energy and the barrier (electronic, in eV), and log10 of the rate constant per second at 200, 300 and 400 °C. All are for the bare face, and count from reactants that lie apart, so crowding changes them. A rate is the constant times each reactant's coverage, and a landing's is for one site at its dose's pressure. The bonds and the prefactor are rev-vdW-DF2's, and the prefactor goes with the electronic barrier at 300 °C. The lists of fastest steps rank only scissions, chosen transfers and desorption, and not additions or most other reverse steps, which may be faster.", "cycle": {"simulation": "rev-vdW-DF2's at 625 °C", "outcome": "self-limited growth, with solid C favoured", "its last cycle's balance for each Rh atom, to two figures, without traces but with side reactions, which an endless supply of gas can make huge": "Rh(MeCp)(chd)(g) + 24 CH3OH(g) → Rh(s) + 0.31 chd(g) + 0.5 cyclo[C(CH2)CHCHCHCH](g) + 0.69 C6H6(g) + 8.1 HCHO(g) + 1.5 C2H2(g) + 16 CO(g) + 42 H2(g)", "route": "One closed route along that cycle's net flows, for one unit of Rh. Others run beside it, so its net reaction needn't be the balance. On balance this route takes up no CH3OH.", "net": {"reaction": "Rh(MeCp)(chd)(g) → Rh(s) + cyclo[C(CH2)CHCHCHCH](g) + C6H6(g) + 3/2 H2(g)", "electronic energy, and free energy at 200, 300 and 400 °C with each gas at 1 bar, in eV": {"rev-vdW-DF2": [1.12, -0.93, -1.29, -1.64], "r²SCAN+rVV10": [1.43, -0.63, -0.98, -1.34], "optB88-vdW": [0.95, -1.11, -1.46, -1.81], "RPBE": [0.84, -1.21, -1.56, -1.92]}, "agreement": "The functionals agree on the sign at 300 °C, where they differ by up to 0.58 eV, or 44% of its mean size.", "by_other_methods": {"about": "Enthalpy at 298 K, partly from measurement. The gases and the solid's free atoms are in each method, in Gaussians, with rev-vdW-DF2's vibrations. The atoms condense by their elements' measured enthalpies of sublimation (CRC Handbook, 2000), and a compound forms from its elements in rev-vdW-DF2. It has no spin–orbit coupling, whose lowering of a heavy atom would put deposition further downhill. No rate or simulation uses it. Against the tabulated enthalpies of 12 reductions of gaseous halides and oxides by H₂, the mean absolute error was 0.46 eV (20% of the mean size) in ωB97M-V, 0.55 (23%) in ωB97M(2) and 0.35 (15%) in CCSD(T). So ωB97M-V missed our pass mark (0.5 eV and 15%). On the 26 reactions by which the slabs' methods were checked, the mean absolute error was 0.72 eV (21% of the mean size) in ωB97M-V, 0.85 (25%) in ωB97M(2) and 0.32 (9.4%) in CCSD(T). On the 3 that burn ligands, the mean absolute error was 1.68 eV (2.7% of the mean size) in ωB97M-V, 1.68 (2.7%) in ωB97M(2) and 0.32 (2.1%) in CCSD(T) (on the 1 that gave a value). No scored case had Rh or Ir.", "enthalpy_at_25_°C_eV": {"CCSD(T)": 1.07, "ωB97M-V": 0.63, "ωB97M(2)": 1.39}}}, "doses": [{"dose": "Rh(MeCp)(chd)", "sum": "Rh(MeCp)(chd)(g) → Rh(s) + cyclo[C(CH2)CHCHCHCH](g) + C6H6(g) + 3/2 H2(g)", "steps": [{"step": "Rh(MeCp)(chd)(g) → Rh(MeCp)(chd)*", "rev-vdW-DF2": [-1.35, 0.0, 3.7, 3.7, 3.6], "r²SCAN+rVV10": [-1.73, 0.0, 3.7, 3.7, 3.6], "optB88-vdW": [-1.36, 0.0, 3.7, 3.7, 3.6], "RPBE": [0.51, 0.51, -6.1, -5.1, -4.3]}, {"step": "Rh(MeCp)(chd)* → Rh(cyclo[C(CH2)CHCHCHCH])(chd)* + H*", "rev-vdW-DF2": [-2.24, 0.35, 10.3, 10.7, 11.1], "r²SCAN+rVV10": [-2.54, 0.31, 10.7, 11.1, 11.4], "optB88-vdW": [-2.16, 0.45, 9.2, 9.9, 10.3], "RPBE": [-1.04, 0.53, 8.4, 9.1, 9.7], "bonds_at_the_saddle": "C–H 1.43 Å", "log10_prefactor": 13.8}, {"step": "Rh(cyclo[C(CH2)CHCHCHCH])(chd)* → Rh(chd)* + cyclo[C(CH2)CHCHCHCH]*", "note": "Its lowest proposed path had no saddle. Any further barrier is the height of a pose on that path over the lowest one.", "rev-vdW-DF2": [-0.29, 0.21, 10.7, 11.1, 11.3], "r²SCAN+rVV10": [-0.23, 0.2, 10.8, 11.1, 11.4], "optB88-vdW": [-0.29, 0.21, 10.7, 11.1, 11.3], "RPBE": [-0.85, 0.18, 11.0, 11.3, 11.6], "log10_prefactor": 12.9}, {"step": "Rh(chd)* → Rh(cyclo[CH2CHCHCHCHCH])* + H*", "rev-vdW-DF2": [-0.45, 0.58, 6.8, 7.7, 8.3], "r²SCAN+rVV10": [-0.64, 0.51, 7.5, 8.3, 8.8], "optB88-vdW": [-0.33, 0.63, 6.2, 7.2, 7.9], "RPBE": [0.3, 1.04, 1.8, 3.5, 4.8], "bonds_at_the_saddle": "C–H 1.18 Å", "log10_prefactor": 12.7}, {"step": "Rh(cyclo[CH2CHCHCHCHCH])* → Rh* + cyclo[CH2CHCHCHCHCH]*", "note": "Its top is the highest of several saddles.", "rev-vdW-DF2": [-0.04, 0.8, 4.4, 5.8, 6.9], "r²SCAN+rVV10": [-0.05, 0.88, 3.5, 5.1, 6.2], "optB88-vdW": [-0.01, 0.79, 4.4, 5.9, 6.9], "RPBE": [0.1, 0.73, 5.1, 6.4, 7.3], "bonds_at_the_saddle": "Rh–C 2.10 Å", "log10_prefactor": 12.8}, {"step": "cyclo[CH2CHCHCHCHCH]* → C6H6* + H*", "rev-vdW-DF2": [-0.6, 0.34, 10.4, 10.8, 11.2], "r²SCAN+rVV10": [-0.66, 0.33, 10.4, 10.9, 11.2], "optB88-vdW": [-0.53, 0.43, 9.5, 10.1, 10.5], "RPBE": [-0.47, 0.44, 9.3, 10.0, 10.4], "bonds_at_the_saddle": "C–H 1.51 Å", "log10_prefactor": 13.8}, {"step": "cyclo[C(CH2)CHCHCHCH]* → cyclo[C(CH2)CHCHCHCH](g)", "rev-vdW-DF2": [3.69, 3.69, -20.3, -13.5, -8.8], "r²SCAN+rVV10": [4.2, 4.2, -25.7, -18.0, -12.6], "optB88-vdW": [3.53, 3.53, -18.6, -12.1, -7.6], "RPBE": [1.92, 1.92, -1.5, 2.0, 4.4], "log10_prefactor": 18.9}, {"step": "C6H6* → C6H6(g)", "rev-vdW-DF2": [2.39, 2.39, -7.8, -3.4, -0.4], "r²SCAN+rVV10": [2.81, 2.81, -12.3, -7.1, -3.5], "optB88-vdW": [2.21, 2.21, -5.9, -1.8, 1.0], "RPBE": [0.61, 0.61, 11.1, 12.2, 13.0], "log10_prefactor": 17.6}, {"step": "2 H* → H2*, with no saddle by assumption", "times": "3/2", "note": "Many starts of H2* fell apart as they relaxed on the learned potential PET-MAD, so the simulation lets it split and rejoin with no saddle, beside any path that has one. DFT didn't test that.", "reaction_energy_eV": {"rev-vdW-DF2": 0.57, "r²SCAN+rVV10": 0.62, "optB88-vdW": 0.53, "RPBE": 0.53}}, {"step": "H2* → H2(g)", "times": "3/2", "rev-vdW-DF2": [0.47, 0.47, 9.4, 10.2, 10.7], "r²SCAN+rVV10": [0.65, 0.65, 7.4, 8.6, 9.3], "optB88-vdW": [0.39, 0.39, 10.3, 10.9, 11.3], "RPBE": [0.22, 0.22, 12.0, 12.3, 12.6], "log10_prefactor": 14.3}, {"step": "Rh* → Rh(s)", "reaction_energy_eV": {"rev-vdW-DF2": -1.55, "r²SCAN+rVV10": -1.62, "optB88-vdW": -1.47, "RPBE": -1.36}}]}]}, "competing_reactions": {"fastest_steps_of_each_reactant_and_ligand": {"Rh(MeCp)(chd)*": [{"step": "Rh(MeCp)(chd)* → Rh(cyclo[C(CH2)CHCHCHCH])(chd)* + H*", "values": "as above"}, {"step": "Rh(MeCp)(chd)* → Rh(chd)* + (MeCp)*", "note": "Its top isn't a converged saddle, but is held where a learned potential's was.", "rev-vdW-DF2": [-2.11, 0.34, 8.5, 9.1, 9.5], "r²SCAN+rVV10": [-2.26, 0.36, 8.3, 8.9, 9.4], "optB88-vdW": [-2.11, 0.34, 8.5, 9.1, 9.6], "RPBE": [-1.68, 0.43, 7.6, 8.4, 8.9], "log10_prefactor": 12.1}, {"step": "Rh(MeCp)(chd)* → Rh(cyclo[CH2CHCHCHCHCH])(MeCp)* + H*", "rev-vdW-DF2": [-2.38, 0.72, 6.3, 7.4, 8.2], "r²SCAN+rVV10": [-2.69, 0.77, 5.7, 7.0, 7.8], "optB88-vdW": [-2.24, 0.74, 6.1, 7.3, 8.1], "RPBE": [-0.91, 0.61, 7.5, 8.4, 9.1], "bonds_at_the_saddle": "C–H 1.48 Å", "log10_prefactor": 13.8}, {"step": "Rh(MeCp)(chd)* → Rh(MeCp)(chd)(g)", "rev-vdW-DF2": [1.35, 1.35, 3.0, 5.4, 7.1], "r²SCAN+rVV10": [1.73, 1.73, -1.1, 2.1, 4.3], "optB88-vdW": [1.36, 1.36, 2.8, 5.3, 7.0], "RPBE": [-0.51, 0.0, 13.0, 13.1, 13.1], "log10_prefactor": 17.3}], "CH3OH*": [{"step": "CH3OH* → CH3OH(g)", "rev-vdW-DF2": [0.66, 0.66, 9.6, 10.7, 11.4], "r²SCAN+rVV10": [0.82, 0.82, 7.9, 9.2, 10.1], "optB88-vdW": [0.7, 0.7, 9.2, 10.3, 11.1], "RPBE": [0.03, 0.03, 13.0, 13.1, 13.1], "log10_prefactor": 16.5}, {"step": "CH3OH* → CH2OH* + H*", "rev-vdW-DF2": [-0.13, 0.68, 6.4, 7.4, 8.1], "r²SCAN+rVV10": [-0.22, 0.65, 6.8, 7.7, 8.4], "optB88-vdW": [-0.04, 0.79, 5.2, 6.4, 7.3], "RPBE": [0.12, 0.89, 4.1, 5.5, 6.5], "bonds_at_the_saddle": "C–H 1.47 Å", "log10_prefactor": 13.4}, {"step": "CH3OH* → CH3O* + H*", "rev-vdW-DF2": [-0.2, 0.81, 6.1, 7.2, 8.0], "r²SCAN+rVV10": [-0.3, 0.86, 5.6, 6.8, 7.7], "optB88-vdW": [-0.15, 0.85, 5.7, 6.9, 7.8], "RPBE": [0.04, 0.93, 4.8, 6.1, 7.1], "bonds_at_the_saddle": "O–H 1.56 Å", "log10_prefactor": 14.3}], "(MeCp)*": [{"step": "(MeCp)* → cyclo[C(CH2)CHCHCHCH]* + H*", "rev-vdW-DF2": [-0.42, 0.38, 10.3, 10.8, 11.2], "r²SCAN+rVV10": [-0.51, 0.34, 10.8, 11.2, 11.5], "optB88-vdW": [-0.34, 0.47, 9.3, 10.0, 10.5], "RPBE": [-0.21, 0.56, 8.4, 9.3, 9.8], "bonds_at_the_saddle": "C–H 1.42 Å", "log10_prefactor": 14.1}], "chd*": [{"step": "chd* → cyclo[CH2CHCHCHCHCH]* + H*", "rev-vdW-DF2": [-0.62, 0.29, 10.2, 10.7, 11.1], "r²SCAN+rVV10": [-0.73, 0.28, 10.3, 10.8, 11.1], "optB88-vdW": [-0.52, 0.32, 9.9, 10.4, 10.8], "RPBE": [-0.45, 0.31, 10.0, 10.5, 10.9], "bonds_at_the_saddle": "C–H 1.14 Å", "log10_prefactor": 13.3}, {"step": "chd* → chd(g)", "rev-vdW-DF2": [2.4, 2.4, -7.2, -2.7, 0.4], "r²SCAN+rVV10": [2.81, 2.81, -11.5, -6.3, -2.7], "optB88-vdW": [2.3, 2.3, -6.1, -1.9, 1.1], "RPBE": [0.7, 0.7, 11.0, 12.2, 13.1], "log10_prefactor": 18.4}]}, "the_precursor_alone": {"about": "One dose and purge of the precursor on the clean face at 400 °C, in rev-vdW-DF2's simulation.", "gases_given_off_less_taken_up_per_nm2": {"H2(g)": 6.8, "Rh(MeCp)(chd)(g)": -1.7, "C6H6(g)": 0.38, "chd(g)": 0.0058}, "left_on_each_nm2": {"CCHCHC*": 2.4, "CCHCHCHC*": 1.7}, "one_of_its_routes": "Rh(MeCp)(chd)(g) → Rh(s) + C6H6(g) + CCHCHCHC* + 1/4 CCHCHC* + 11/4 H2(g)", "steps": [{"step": "Rh(MeCp)(chd)(g) → Rh(MeCp)(chd)*", "values": "as above"}, {"step": "Rh(MeCp)(chd)* → Rh(cyclo[C(CH2)CHCHCHCH])(chd)* + H*", "values": "as above"}, {"step": "Rh(cyclo[C(CH2)CHCHCHCH])(chd)* → Rh(chd)* + cyclo[C(CH2)CHCHCHCH]*", "values": "as above"}, {"step": "Rh(chd)* → Rh(cyclo[CH2CHCHCHCHCH])* + H*", "values": "as above"}, {"step": "Rh(cyclo[CH2CHCHCHCHCH])* → Rh* + cyclo[CH2CHCHCHCHCH]*", "values": "as above"}, {"step": "cyclo[CH2CHCHCHCHCH]* → C6H6* + H*", "values": "as above"}, {"step": "cyclo[C(CH2)CHCHCHCH]* → cyclo[C(CH)CHCHCHCH]* + H*", "rev-vdW-DF2": [0.47, 0.96, 4.2, 5.7, 6.8], "r²SCAN+rVV10": [0.44, 0.96, 4.2, 5.7, 6.8], "optB88-vdW": [0.59, 1.08, 2.9, 4.7, 5.9], "RPBE": [0.59, 1.08, 2.9, 4.7, 5.9], "bonds_at_the_saddle": "C–H 1.65 Å", "log10_prefactor": 14.2}, {"step": "C6H6* → C6H6(g)", "values": "as above"}, {"step": "cyclo[C(CH)CHCHCHCH]* → cyclo[C(C)CHCHCHCH]* + H*", "rev-vdW-DF2": [-0.03, 0.57, 8.2, 9.1, 9.7], "r²SCAN+rVV10": [-0.13, 0.51, 8.8, 9.6, 10.1], "optB88-vdW": [0.06, 0.65, 7.3, 8.4, 9.1], "RPBE": [0.05, 0.63, 7.5, 8.5, 9.2], "bonds_at_the_saddle": "C–H 1.58 Å", "log10_prefactor": 14.1}, {"step": "cyclo[C(C)CHCHCHCH]* → cyclo[C(C)CCHCHCH]* + H*", "rev-vdW-DF2": [0.6, 1.14, 3.0, 4.9, 6.2], "r²SCAN+rVV10": [0.61, 1.19, 2.4, 4.4, 5.8], "optB88-vdW": [0.59, 1.13, 3.1, 5.0, 6.3], "RPBE": [0.45, 1.01, 4.3, 6.0, 7.2], "bonds_at_the_saddle": "C–H 1.63 Å", "log10_prefactor": 14.9}, {"step": "cyclo[C(C)CCHCHCH]* → CCHCHCHCC*", "rev-vdW-DF2": [-0.41, 0.73, 6.2, 7.6, 8.5], "r²SCAN+rVV10": [-0.42, 0.79, 5.5, 7.0, 8.0], "optB88-vdW": [-0.47, 0.71, 6.4, 7.7, 8.6], "RPBE": [-0.63, 0.57, 7.9, 9.0, 9.7], "bonds_at_the_saddle": "C–C 1.94 Å", "log10_prefactor": 13.9}, {"step": "CCHCHCHCC* → CCHCHCHC* + C*", "rev-vdW-DF2": [-0.44, 0.83, 4.7, 6.1, 7.1], "r²SCAN+rVV10": [-0.67, 0.8, 4.9, 6.3, 7.3], "optB88-vdW": [-0.29, 0.92, 3.7, 5.3, 6.4], "RPBE": [-0.06, 0.98, 3.0, 4.7, 6.0], "bonds_at_the_saddle": "C–C 1.97 Å", "log10_prefactor": 13.4}, {"step": "C* + H* → CH*", "times": "1/2", "rev-vdW-DF2": [-0.28, 0.74, 5.5, 6.9, 7.8], "r²SCAN+rVV10": [-0.17, 0.82, 4.7, 6.2, 7.3], "optB88-vdW": [-0.35, 0.74, 5.5, 6.9, 7.9], "RPBE": [-0.37, 0.73, 5.6, 7.0, 8.0], "bonds_at_the_saddle": "C–H 1.61 Å", "log10_prefactor": 13.4}, {"step": "CH* + C* → CHC*", "times": "1/4", "rev-vdW-DF2": [0.45, 1.33, -1.1, 1.3, 3.1], "r²SCAN+rVV10": [0.57, 1.42, -2.1, 0.5, 2.4], "optB88-vdW": [0.45, 1.31, -1.0, 1.5, 3.2], "RPBE": [0.42, 1.3, -0.8, 1.6, 3.3], "bonds_at_the_saddle": "C–C 2.29 Å", "log10_prefactor": 13.0}, {"step": "CHC* + CH* → CHCHC*", "times": "1/4", "rev-vdW-DF2": [0.07, 1.21, 0.1, 2.3, 3.9], "r²SCAN+rVV10": [0.16, 1.35, -1.4, 1.2, 2.9], "optB88-vdW": [0.0, 1.17, 0.5, 2.7, 4.2], "RPBE": [0.01, 1.19, 0.3, 2.5, 4.1], "bonds_at_the_saddle": "C–C 2.00 Å", "log10_prefactor": 13.0}, {"step": "CHCHC* + C* → CCHCHC*", "times": "1/4", "rev-vdW-DF2": [-0.54, 0.99, 2.3, 4.2, 5.5], "r²SCAN+rVV10": [-0.39, 1.15, 0.7, 2.8, 4.3], "optB88-vdW": [-0.56, 1.0, 2.2, 4.1, 5.4], "RPBE": [-0.59, 0.99, 2.4, 4.2, 5.5], "bonds_at_the_saddle": "C–C 2.08 Å", "log10_prefactor": 12.9}, {"step": "2 H* → H2*, with no saddle by assumption", "times": "11/4", "values": "as above"}, {"step": "H2* → H2(g)", "times": "11/4", "values": "as above"}, {"step": "Rh* → Rh(s)", "values": "as above"}]}, "by_thermodynamics": {"about": "Each reactant's most favourable overall reaction by itself or with the film, whatever its rate, among the calculated solids and this network's gases, by rev-vdW-DF2's free energy at 300 °C.", "Rh(MeCp)(chd)": {"reaction": "Rh(MeCp)(chd)(g) → Rh(s) + 33/4 C(s) + 15/4 CH4(g)", "electronic energy, and free energy at 200, 300 and 400 °C with each gas at 1 bar, in eV": {"rev-vdW-DF2": [-4.95, -6.7, -7.03, -7.34], "r²SCAN+rVV10": [-5.11, -6.86, -7.19, -7.49], "optB88-vdW": [-5.15, -6.9, -7.22, -7.53], "RPBE": [-4.02, -5.77, -6.1, -6.41]}, "agreement": "The functionals agree on the sign at 300 °C, where they differ by up to 1.12 eV, or 16% of its mean size."}, "CH3OH": {"reaction": "CH3OH(g) → 1/4 CO2(g) + 3/4 CH4(g) + 1/2 H2O(g)", "electronic energy, and free energy at 200, 300 and 400 °C with each gas at 1 bar, in eV": {"rev-vdW-DF2": [-0.68, -0.99, -1.04, -1.09], "r²SCAN+rVV10": [-0.7, -1.01, -1.06, -1.11], "optB88-vdW": [-0.68, -0.99, -1.04, -1.1], "RPBE": [-0.78, -1.09, -1.15, -1.2]}, "agreement": "The functionals agree on the sign at 300 °C, where they differ by up to 0.11 eV, or 10% of its mean size."}}, "decomposition_in_the_gas": {"method": "Single points in Gaussian bases in our DFT code, on PBE0-D3(BJ) structures, for the single steps that a search with the learned potential OrbMol-v2 found likeliest. Saddles have transition-state theory's rates, and bonds that break without one a ceiling, from rejoining at every collision. The rates are for 10 Pa of the vapour in 100 Pa of N2, and are forward ones alone, so less is lost where the products rejoin. Surfaces, chains and routes of several steps aren't counted, and can be far faster. Against 5 measured rates of silanes' and aluminium alkyls' eliminations at high pressure, the rates were off by a mean factor of 18.1 in ωB97M-V, 19.8 in PBE0-D3(BJ) and 86.0 in r²SCAN-D4. As free-energy barriers, in ωB97M-V, 8 differences between them of over 0.2 eV (0.68 on average) were 29% off, and 100% had the right sign. So ωB97M-V missed our pass mark (tenfold, with differences under 50% off and 85% right in sign). No transition metal's rate was checked, nor the slowing at low pressure. These rates aren't in the simulation.", "Rh(MeCp)(chd)": {"fastest_at_400_°C": "Rh(MeCp)(chd) → Rh(MeCp) + chd", "doubts": ["A cyclic diene can pass its hydrogens to the metal and on to another ligand, or lose them as H2, in several steps, which the total lacks.", "Some of these results are doubtful; see the notes after them."], "log10 of a ceiling on the calculated channels' forward rate per second at 200, 300 and 400 °C": {"ωB97M-V": [-13.5, -7.5, -3.3], "PBE0-D3(BJ)": [-15.7, -9.3, -4.8], "r²SCAN-D4": [-18.0, -11.2, -6.4], "ωB97M(2)": [-20.7, -13.4, -8.3], "CCSD(T)": [-19.2, -12.2, -7.3]}, "notes_on_the_results": {"doubts": ["The fastest channel, Rh(MeCp)(chd) → Rh(MeCp) + chd, needs a change of spin, so its real rate may be lower by many powers of ten.", "ωB97M-V's energy of Rh(MeCp)(chd) → Rh(MeCp) + chd is 52 kJ/mol below CCSD(T)'s 373 (both electronic), so the main value is unsure."]}}, "CH3OH": {"fastest_at_400_°C": "CH3OH → CH3 + OH", "log10 of a ceiling on the calculated channels' forward rate per second at 200, 300 and 400 °C": {"ωB97M-V": [-27.2, -20.1, -15.0], "PBE0-D3(BJ)": [-26.3, -19.3, -14.4], "r²SCAN-D4": [-24.5, -17.9, -13.2], "ωB97M(2)": [-27.5, -20.3, -15.2], "CCSD(T)": [-26.8, -19.7, -14.8]}}}}, "simulated_growth": {"about": "Simulated every 25 °C. Growth is the metal's atoms a nm² in the last cycle, and counts from 0.15. It's unlimited, as in chemical vapour deposition, if it's over 30 or if a dose of the precursor by itself still deposits over a quarter as much after 200 to 1,900 s of it, on the shared steps, which lack any traps or routes that this cycle's add. That deposit may then still be changing, by tenfold or more. What one reactant deposits otherwise is named at about that share, and etching is a net loss of the metal. Such rates assume an endless supply of gas. Self-limited growth needn't be saturated, since the cycle may clear the residues that stop a reactant by itself. A window is where growth is self-limited, the metal's share of the deposit is within 9 at.% of the film's, the precursor doesn't go on depositing with its residues, and no foreign solid is named. One is named only if it's favoured at the end of every dose (in unlimited growth, of the precursor's), among the elements and the incomplete set of compounds, nearly all binary, that were calculated. The face also has to hold over one atom a nm² of each of its foreign elements, even if only in whole ligands, so a solid may be favoured within a window too. Of several, the one that gains most for each of its atoms is named, though another may be more stable. Where the cycles swing, and no solid passes that test in all of them, one that passes it in over half of them is named. Wherever growth passed those tests as self-limited, up to five cycles were also run with the precursor's dose 100 times as long, and likewise with that of any co-reactant with Al or Zn. The precursor's part of a deposit is its metal, and that co-reactant's is all the rest. Unless that part was then under 4.5 atoms a nm², or under 7.5 times the usual growth, whole runs followed with the dose 10 and 100 times as long, and one that swings gives its mean. A rise from one length to the next is steep if each usual dose's length adds over 0.15 atoms a nm², and over a quarter of the usual growth. Growth doesn't count as self-limited where that part passes 45 atoms a nm² (80 for the precursor on a metal, with a co-reactant of Si or B, or with one of Al or Zn where the precursor alone deposits under 0.15) with or after a steep rise, even if it then levels off. Where the hundredfold dose gave under 45, but over 13.5 and over 22.5 times the usual growth, a dose 1,000 times as long was run too, which counts only if its own rise is steep. All those runs start from the clean face, which a longer dose can poison sooner, so a rise can be missed. The amounts are given up to 400 °C, and not for the further runs. All four functionals put every checked deposition from a halide, a carbonyl or RuO4 too far uphill, by about half of its enthalpy's mean size, so a lack of growth, or etching, may be false even where they agree.", "doubt": "The precursor's carbon has no sink in the model's main runs, so any that stays shuts the face, and limits the growth by assumption. A lack of deposition by the precursor alone, or a window's upper end, is therefore no sign that it's stable. In the other limit, if its carbon can also become graphite with no barrier, which may be too easy, the precursor alone first goes on depositing at 375 °C in rev-vdW-DF2. Only bare C atoms and chains become graphite, so any other fragments can jam the face, and delay that by over 100 K.", "rev-vdW-DF2": {"outcomes": {"50 to 600 °C": "no growth of Rh, with solid C favoured"}, "°C": [100, 150, 200, 250, 300, 350, 400], "Rh in a cycle": [0, 0, 0, 0, 0, 0, 0], "Rh from the precursor alone, with no sink for its carbon": [0, 0, 0, 0, 0, 0, 0], "Rh from the precursor alone, if its residues can form solids, and its carbon graphite, with no barrier": [0, 0, 0, 0, 0, 0, 2.4], "where_the_layer_swings_from_cycle_to_cycle_so_that_the_last_ones'_mean_is_given": "525 to 600 °C", "C left in broken ligands by its first dose": [17, 18, 19, 19, 19, 18, 18], "at_400_°C_where_the_cycles_give_no_growth": {"left_on_each_nm2": {"CCHCHC*": 2.8, "CCHCHCHC*": 1.4}}}, "r²SCAN+rVV10": {"outcomes": {"50 to 650 °C": "no growth of Rh, with solid C favoured"}, "°C": [100, 150, 200, 250, 300, 350, 400], "Rh in a cycle": [0, 0, 0, 0, 0, 0, 0], "Rh from the precursor alone, with no sink for its carbon": [0, 0, 0, 0, 0, 0, 0], "Rh from the precursor alone, if its residues can form solids, and its carbon graphite, with no barrier": [0.013, 0, 0, 0, 0, 0, 2.7], "where_the_layer_swings_from_cycle_to_cycle_so_that_the_last_ones'_mean_is_given": "625 °C", "C left in broken ligands by its first dose": [18, 18, 19, 19, 19, 19, 19], "at_400_°C_where_the_cycles_give_no_growth": {"left_on_each_nm2": {"CCHCHC*": 2.2, "CCHCHCHC*": 2.0}}}, "optB88-vdW": {"outcomes": {"50 to 525 °C": "no growth of Rh, with solid C favoured", "550 to 650 °C": "unlimited growth, with solid C favoured"}, "°C": [100, 150, 200, 250, 300, 350, 400], "Rh in a cycle": [0, 0, 0, 0, 0, 0, 0], "Rh from the precursor alone, with no sink for its carbon": [0, 0, 0, 0, 0, 0, 0], "Rh from the precursor alone, if its residues can form solids, and its carbon graphite, with no barrier": [0, 0, 0, 0, 0, 0.021, 2.7], "still_changing_in_the_last_cycle": "425 °C", "where_the_layer_swings_from_cycle_to_cycle_so_that_the_last_ones'_mean_is_given": "450 to 475 °C", "C left in broken ligands by its first dose": [16, 17, 19, 19, 19, 19, 18], "at_400_°C_where_the_cycles_give_no_growth": {"left_on_each_nm2": {"CCHCHC*": 2.6, "CCHCHCHC*": 1.5}, "most_limiting_step": "C2H2* → C2H2(g), in the dose and purge of CH3OH. Its barrier on the bare face is 2.71 eV. Made ten times faster both ways, it raises the growth a few cycles later from 2.1e-06 to 0.00026, the most of 40 tried that pile up no residue. Over the last 20 of 200 more cycles the mean growth is 0.0063 with that haste, and 0.0024 without."}}, "RPBE": {"outcomes": {"50 to 650 °C": "no growth of Rh"}, "°C": [100, 150, 200, 250, 300, 350, 400], "Rh in a cycle": [0, 0, 0, 0, 0, 0, 0], "Rh from the precursor alone, with no sink for its carbon": [0, 0, 0, 0, 0, 0, 0], "Rh from the precursor alone, if its residues can form solids, and its carbon graphite, with no barrier": [0, 0, 0, 0, 0, 0, 0], "C left in broken ligands by its first dose": [0, 0, 0, 0, 0, 0, 0], "at_400_°C_where_the_cycles_give_no_growth": {"left_on_each_nm2": {}, "most_limiting_step": "Rh(MeCp)(chd)* → Rh(cyclo[C(CH2)CHCHCHCH])(chd)* + H*, in the dose and purge of Rh(MeCp)(chd). Its barrier on the bare face is 0.53 eV. Made ten times faster both ways, it raises the growth a few cycles later from 7.6e-07 to 5.6e-06, the most of 44 tried that pile up no residue. Over the last 20 of 200 more cycles the mean growth is 5.6e-06 with that haste, and 7.6e-07 without."}}, "rev-vdW-DF2, if every adsorbate crowds every other": {"50 to 600 °C": "no growth of Rh, with solid C favoured", "625 °C": "self-limited growth, with solid C favoured", "650 °C": "unlimited growth, with solid C favoured"}}, "one_simulated_cycle": {"about": "Cycle 5 of rev-vdW-DF2's simulation at 625 °C, on each nm². Only the largest amounts are given.", "doses": [{"dose": "Rh(MeCp)(chd)", "gases_given_off_less_taken_up": {"H2(g)": 0.29, "Rh(MeCp)(chd)(g)": -0.25, "C6H6(g)": 0.17, "C2H2(g)": 0.17, "cyclo[C(CH2)CHCHCHCH](g)": 0.12, "chd(g)": 0.076}, "left_after_its_purge": {"CCHCHC*": 3.8, "C2*": 0.62, "C*": 0.14, "CCHCHCHC*": 0.076}}, {"dose": "CH3OH", "gases_given_off_less_taken_up": {"H2(g)": 10, "CH3OH(g)": -6.1, "CO(g)": 4.1, "HCHO(g)": 2.0, "C2H2(g)": 0.2}, "left_after_its_purge": {"CCHCHC*": 3.6, "C2*": 0.77, "C*": 0.26, "CCHCHCHC*": 0.064}}]}, "simulated_window_up_to_400_°C": {"rev-vdW-DF2": "none", "r²SCAN+rVV10": "none", "optB88-vdW": "none", "RPBE": "none", "agreement": "No functional has one.", "rev-vdW-DF2, if every adsorbate crowds every other": "none"}}